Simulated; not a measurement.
{"formula": "C2H8BrN", "space_group": "C2/c", "property": "refractive index and optical absorption", "method": {"name": "r²SCAN+rVV10 by independent particles, moved to HSE06's gap, without excitons, local fields, phonons or spin–orbit coupling", "program": "dft", "known_error": "In our tests on three crystals of molecules or rare-gas atoms the refractive index was 6 to 9% too high, partly because their relaxed cells are denser than the measured ones."}, "notes": ["The onsets rest on HSE06's gap, which is too narrow in such crystals, and leave out excitons, which lower a real edge and so take back much of that error, or reverse it. In our two tests, that gap lay 0.3 and 0.4 eV above the measured edge of absorption.", "The remaining notes are on the crystal's structure and ground state.", "In a crystal of molecules, the gap in r²SCAN+rVV10 was typically 35 to 45% narrower than by G₀W₀ in our tests."], "caution": "Some of these results are doubtful; see the notes after them.", "values": {"refractive_index_at_long_wavelengths": 1.61, "electronic_permittivity": 2.58, "refractive_index_at_589_nm": 1.62, "refractive_index_at_589_nm_by_polarisation": {"along b": 1.61, "at 36° from c": 1.62, "at 33° from a": 1.64}, "birefringence_at_long_wavelengths": 0.024, "birefringence_at_589_nm": 0.026, "abbe_number": 45, "onset_of_direct_absorption_at_1_per_μm_eV": 6.32, "onset_above_band_gap_eV": 0.22, "onset_of_direct_absorption_at_10_per_μm_eV": 6.58, "direct_absorption_at_589_nm_per_μm": 0, "efficiency_of_an_ideal_solar_cell_0.5_μm_thick_by_direct_absorption_percent": 0.0}, "structure": {"cell": {"a": 13.714, "b": 5.362, "c": 13.204, "beta": 93.2}, "sites": [["C", "8f", 0.0669, 0.1734, 0.1373], ["C", "8f", 0.1354, 0.2131, 0.5675], ["H", "8f", -0.0049, 0.0877, 0.1401], ["H", "8f", 0.0632, 0.2978, 0.5661], ["H", "8f", 0.0745, 0.2609, 0.0638], ["H", "8f", 0.0783, 0.3094, 0.1981], ["H", "8f", 0.1465, 0.1195, 0.4959], ["H", "8f", 0.136, 0.1151, 0.719], ["H", "8f", 0.1916, 0.3538, 0.5826], ["H", "8f", 0.2115, 0.0532, 0.1515], ["N", "8f", 0.1419, 0.0249, 0.6498], ["Br", "8f", 0.1333, 0.3396, 0.8615]], "relaxed_in": "r²SCAN+rVV10", "starting_structure": "a measured one from the Crystallography Open Database"}, "ground_state": {"method": "r²SCAN+rVV10", "program": "dft", "energy_above_hull_meV_per_atom": 85, "magnetic_order": "none"}, "notes_on_the_results": {"notes": ["Every transition is moved up by 0.81 eV, which makes the least direct gap 6.30 eV, as in HSE06. The band gap in HSE06 is 6.11 eV, and without phonons nothing is absorbed between the two.", "The transition across r²SCAN+rVV10's least direct gap, at Γ, is weak: its Kane energy 2|p|²/m is 0.96 eV, as a mean over polarisations. The first transition at that point whose mean Kane energy is 1 eV or more lies 0.07 eV higher.", "Some polarisation reaches 1 per μm at 6.30 eV, and at 6.51 eV all of them do, a spread of 0.22 eV. The first polarisation lies at 32° from c and the last at 37° from a, 82° apart.", "Up to 13 eV, the mean ε₂, smoothed by 0.1 eV, has peaks of 1.9 at 6.9 eV, 3.3 at 8.6 eV, 2.7 at 10.2 eV and 2.1 at 11.9 eV.", "Spin–orbit coupling, which is left out, narrows the band gap by 0.07 eV, and may move the onsets by as much.", "The remaining notes are on the crystal's structure and ground state.", "Another structure of this formula, one from the Materials Project in space group P2_1/m, made of separate Br and C₂H₈N groups whose atoms are bonded differently, lies 38 meV per atom below the crystal."]}, "run_times": {"this_property": ["HSE06 single point with band energies (48 atoms, 12 k-points, bands at 4 k-points): 18 s on 16 vCPUs (Intel Xeon).", "r²SCAN+rVV10 single point with independent-particle optics (48 atoms, 40 k-points, 20-point k-mesh for the optics, 173 bands, k·p interpolation between the k-points): 35 s on 16 vCPUs (Intel Xeon).", "r²SCAN+rVV10 single point with independent-particle optics (48 atoms, 40 k-points, 1 k-point for the optics, 79 empty bands): 26 s on 16 vCPUs (Intel Xeon).", "Together these used 21 vCPU-minutes."]}}